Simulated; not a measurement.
{"title": "CF₄ breaking its C–F bond, on bare Ir(111)", "sort": "an etchant's dissociation", "process": "chemical etching, by neutral molecules or atoms in a vacuum, with no ions, light or solvent", "equation": "the surface + CF₄(g) → CF₃ (on 1 Ir) + F (on 1 Ir)", "notation": "A star marks an atom that is bound to the rest of the solid, a dot a dangling bond, and (g) one molecule or atom in the gas.", "surface": "bare Ir(111).", "molecules": ["CF₄, carbon tetrafluoride"], "series": [{"series": "A molecule breaks one of its bonds on a bare surface (the surface: bare Ir(111))", "what_changes": "the etchant", "here": "CF₄"}, {"series": "A molecule breaks one of its bonds on a bare surface (the etchant: CF₄)", "what_changes": "the surface and its site", "here": "bare Ir(111)"}], "method": {"slab": "The slab was cut from the bulk crystal, with 4 atomic layers. The lowest 2 are held at the bulk's places. For this record DFT relaxed all but the 32 held atoms of the slab's 64 (Ir₆₄), in a periodic cell of 10.84 by 10.84 Å at 120° (1.02 nm²) that is 25 Å high.", "dft": "Plane-wave PAW DFT, with a cutoff of 570 eV (around which the plane waves fade out), a 3×3 mesh of k-points shifted from Γ by 0.5 and 0.5 of a step, Gaussian smearing of 0.2 eV and a dipole correction. Each gas is one molecule in a box, at the same cutoff. Structures were converged on r²SCAN+rVV10's own forces, to 0.03 eV/Å unless a doubt says otherwise, by our optimiser, in which a learned potential only chooses the next point. Each energy is then a single point with a search for lower electronic states, magnetic ones included. The values in rev-vdW-DF2 and RPBE are such single points on r²SCAN+rVV10's structures, and not those methods' own minima or saddles. RPBE has no dispersion term, so can put a state that dispersion binds, as it does a large adsorbed molecule, far too high.", "search": "Paths were searched with the potential PET-MAD (PET-MAD-S 1.6, learned from r²SCAN without spin), with D3(BJ) added. From 2 choices of reacting atoms it relaxed 106 poses with the bonds half made, tried to climb from 16 of them to saddles, and drove the bonds from 10 other starts, and found 26 paths, repeats included. The choices were of these sorts: with only F drawn to Ir; with F drawn to Ir and C to Ir. 3 of the lowest paths were then tried in DFT. The record gives one that runs downhill from the gas if there is one, and otherwise the lowest, preferring those without side reactions. Each saddle has a negative curvature in DFT, and was followed down on both sides. A lower path, or another reaction altogether, may exist. Any barrier between the gas and the path's start wasn't searched for in DFT. Beside those counts, a second search from 32 new starts, with another learned potential, offered DFT one further path. The lowest product was sought from poses of the whole gas, and then by 426 relaxations in another learned potential, with the fragments set down at random sites or as in like cases' products. DFT relaxed 4 of the forms that those searches gave. The times that are listed leave out those searches' runs on the potentials.", "zero_point_terms": "They are harmonic, from the vibrations of 7 atoms at and around the reacting bonds, with all the others held.", "warnings": "The optimiser's points go through the program's interface for dynamics, which can warn of a trajectory's energy whenever the search jumps to an unrelated structure. A real change of electronic state at a given structure shows against its single point, and is then listed as a doubt."}, "known_errors": ["This sort of step hasn't been checked against measurements. Where 17 saddles from the same search were set against experiments, mostly for small molecules on silicon and metals, r²SCAN+rVV10's energy from the gas was off by 0.38 eV on average (70% of their mean size), and too low in 16. In a related check of 14 measured bonds of H, O, Cl and I atoms to metals, r²SCAN+rVV10 overbound by a mean 12% (28% in the four with a halogen), where RPBE erred by 5%.", "In a random 44 steps with a whole barrier, a harder search from another seed moved that by a mean 0.04 eV (3%), and lowered no highest saddle by over 0.05 eV, but in two it found only a barrier 0.3 or 0.5 eV (5 or 48%) higher. Of eight with a partial or stray path, it lowered one by 1.05 eV (75% of those barriers' mean). Of 11 with no barrier, it gave a saddle in one. ", "Energies are electronic ones, extrapolated to no smearing, with no zero-point, thermal or entropy terms and no spin–orbit coupling. They hold for this slab and coverage, and the slab's size wasn't varied for this case.", "In tests on other adsorbates, a slab of six planes bound them more strongly than this one, by a mean 0.11 eV in r²SCAN+rVV10 (5% for CO)."], "reacting_bonds": {"mechanism_searched": "One C–F bond parts. The halves were drawn towards open atoms of the surface, but are free to end anywhere, or to part further.", "site_and_mechanism": "with F drawn to Ir and C to Ir", "bonds_to_break": ["F66–C65"], "pairs_that_the_search_drew_together": ["Ir49–F66", "Ir50–C65"]}, "outcome": "One saddle was found on the path.", "values": [{"quantity": "barrier", "definition": "The energy of the saddle less that of the path's start.", "eV": {"r²SCAN+rVV10": 2.15, "rev-vdW-DF2": 2.09, "RPBE": 2.21}, "agreement": "The slab's 2 methods with dispersion span 0.06 eV, or 3% of r²SCAN+rVV10's value.", "zero_point_term_to_add_eV": {"r²SCAN+rVV10": -0.1}}, {"quantity": "saddle's energy from the gas", "definition": "The energy of the saddle less that of the reactants apart. It's negative where the saddle lies below the gas's level.", "eV": {"r²SCAN+rVV10": 1.89, "rev-vdW-DF2": 1.95, "RPBE": 2.39}, "agreement": "The slab's 2 methods with dispersion agree on the sign, and span 0.06 eV, or 3% of r²SCAN+rVV10's value. RPBE, without dispersion, has the same sign as r²SCAN+rVV10.", "zero_point_term_to_add_eV": {"r²SCAN+rVV10": -0.09}}, {"quantity": "reverse barrier", "definition": "The energy of the saddle less that of the path's end.", "eV": {"r²SCAN+rVV10": 2.19, "rev-vdW-DF2": 2.03, "RPBE": 1.67}, "agreement": "The slab's 2 methods with dispersion span 0.16 eV, or 7% of r²SCAN+rVV10's value.", "zero_point_term_to_add_eV": {"r²SCAN+rVV10": -0.04}}, {"quantity": "largest rise", "definition": "Each method's own largest rise from one state to a later one, between the reactants and the products, among the states that it calculated. In r²SCAN+rVV10 it's from the path's start to the saddle.", "eV": {"r²SCAN+rVV10": 2.15, "rev-vdW-DF2": 2.09, "RPBE": 2.39}, "agreement": "The slab's 2 methods with dispersion span 0.06 eV, or 3% of r²SCAN+rVV10's value.", "zero_point_term_to_add_eV": {"r²SCAN+rVV10": -0.1}}, {"quantity": "adsorption energy", "definition": "The energy of the path's start less that of the reactants apart. It's negative where the gas binds, before it reacts. Only places near the reacting sites were searched.", "eV": {"r²SCAN+rVV10": -0.26, "rev-vdW-DF2": -0.14, "RPBE": 0.18}, "agreement": "The slab's 2 methods with dispersion agree on the sign, and span 0.12 eV, or 46% of r²SCAN+rVV10's value. RPBE, without dispersion, has the opposite sign to r²SCAN+rVV10.", "zero_point_term_to_add_eV": {"r²SCAN+rVV10": 0.01}}, {"quantity": "reaction energy", "definition": "The energy of the path's end less that of the reactants apart. It's negative where the step releases energy. The product is the minimum in which this path ends, and may not be the lowest.", "eV": {"r²SCAN+rVV10": -0.3, "rev-vdW-DF2": -0.08, "RPBE": 0.72}, "agreement": "The slab's 2 methods with dispersion agree on the sign, and span 0.22 eV, or 73% of r²SCAN+rVV10's value. RPBE, without dispersion, has the opposite sign to r²SCAN+rVV10.", "zero_point_term_to_add_eV": {"r²SCAN+rVV10": -0.05}}], "rate_constants": {"about": "log₁₀ of rates in s⁻¹ over one saddle at one site, by harmonic transition-state theory. Each takes its method's energies, and r²SCAN+rVV10's quantum vibrations of the atoms that the zero-point terms cover, with those under 50 cm⁻¹ raised to that. The spread is that of the methods with dispersion. It isn't the whole error, since tunnelling, other paths, anharmonic motion and the other atoms' entropy are left out. None is given where a barrier is too low for the theory, or from a molecule that the method binds by under 3kT. They haven't been checked against measurements, and aren't rates of growth or etching.", "tables": [{"of": "From the gas over the saddle. It's for a free site and an ideal gas at 1 Torr, and holds while adsorbed molecules mostly desorb again. None is given where they would mostly fill the site.", "rates": [{"celsius": 25, "log10_per_second": {"r²SCAN+rVV10": -27.7, "rev-vdW-DF2": -28.7, "RPBE": -36.1}, "spread_in_decades": 1.0}, {"celsius": 250, "log10_per_second": {"r²SCAN+rVV10": -13.9, "rev-vdW-DF2": -14.5, "RPBE": -18.7}, "spread_in_decades": 0.6}, {"celsius": 600, "log10_per_second": {"r²SCAN+rVV10": -6.3, "rev-vdW-DF2": -6.6, "RPBE": -9.1}, "spread_in_decades": 0.3}]}, {"of": "From the path's start over the saddle. The molecule can desorb instead, so this doesn't rank gases by how readily they react.", "rates": [{"celsius": 25, "log10_per_second": {"r²SCAN+rVV10": -21.7, "rev-vdW-DF2": -20.8, "RPBE": null}, "spread_in_decades": 0.9}, {"celsius": 250, "log10_per_second": {"r²SCAN+rVV10": -6.5, "rev-vdW-DF2": null, "RPBE": null}}, {"celsius": 600, "log10_per_second": {"r²SCAN+rVV10": 1.7, "rev-vdW-DF2": null, "RPBE": null}}]}, {"of": "Backwards from the path's end over the saddle.", "rates": [{"celsius": 25, "log10_per_second": {"r²SCAN+rVV10": -22.4, "rev-vdW-DF2": -19.7, "RPBE": -13.6}, "spread_in_decades": 2.7}, {"celsius": 250, "log10_per_second": {"r²SCAN+rVV10": -6.4, "rev-vdW-DF2": -4.9, "RPBE": -1.5}, "spread_in_decades": 1.5}, {"celsius": 600, "log10_per_second": {"r²SCAN+rVV10": 2.0, "rev-vdW-DF2": 2.9, "RPBE": 5.0}, "spread_in_decades": 0.9}]}]}, "notes": ["A separate search over sites and conformers found no product of this equation alone that lies more than 0.05 eV below this path's."], "states": {"about": "All of these are r²SCAN+rVV10's, unless a key names another method. An atom's number is its place in the cell, and a bonded neighbour is any atom within about 1.3 times the sum of the covalent radii, which at a saddle can be a mere contact. Energies count from the surface before the step, with any arriving gas far away. An imaginary wavenumber is from DFT's curvature along a direction that the optimiser's model gave, so its size is a lower limit. Atoms' moments are Hirshfeld's. Where a molecule has no bound empty level, its LUMO is a state of its box. A d band's centre is taken from 10 eV below the Fermi level to 5 eV above. The dipole is the whole cell's, and is positive where its positive end is on top.", "in_order": [{"state": "the surface before the step", "is": "a minimum", "bonded_neighbours_Å": {"Ir49": "9 Ir at 2.68 to 2.71", "Ir50": "9 Ir at 2.68 to 2.71"}, "bader_charges_e": {"Ir49": -0.07, "Ir50": -0.07}, "work_function_eV": 5.63, "d_band_centres_from_the_fermi_level_eV": {"Ir49": -2.39, "Ir50": -2.39}, "dipole_e_Å": 0.01}, {"state": "the arriving gas", "is": "a molecule of CF₄", "lengths_Å": {"F66–C65": 1.32}, "bonded_neighbours_Å": {"C65": "F67 1.32, F66 1.32, F69 1.32, F68 1.32", "F66": "C65 1.32"}, "bader_charges_e": {"C65": 2.66, "F66": -0.66}, "homo_lumo_gap_eV": {"r²SCAN+rVV10": 10.81}}, {"state": "the path's start", "is": "a minimum", "energy_eV": -0.26, "lengths_Å": {"F66–C65": 1.33, "Ir49–F66": 3.31, "Ir50–C65": 4.06}, "bonded_neighbours_Å": {"Ir49": "9 Ir at 2.68 to 2.71", "Ir50": "9 Ir at 2.68 to 2.71", "C65": "F68 1.32, F69 1.33, F66 1.33, F67 1.33", "F66": "C65 1.33"}, "bader_charges_e": {"Ir49": -0.06, "Ir50": -0.06, "C65": 2.65, "F66": -0.68, "sum over the atoms from the gas": -0.04}, "work_function_eV": 5.5, "dipole_e_Å": 0.09}, {"state": "the saddle", "is": "a saddle", "energy_eV": 1.89, "lengths_Å": {"F66–C65": 2.27, "Ir49–F66": 1.98, "Ir50–C65": 3.74}, "imaginary_wavenumber_per_cm": 108, "bonded_neighbours_Å": {"Ir49": "F66 1.98, 9 Ir at 2.70 to 2.74", "Ir50": "9 Ir at 2.67 to 2.74", "C65": "F68 1.31, F67 1.31, F69 1.32", "F66": "Ir49 1.98"}, "bader_charges_e": {"Ir49": 0.29, "Ir50": -0.05, "C65": 2.12, "F66": -0.6, "sum over the atoms from the gas": -0.49}, "moments_muB": {"cell": 0.7, "Ir49": -0.02, "Ir50": 0.0, "C65": 0.49, "F66": 0.02}, "work_function_eV": 5.61, "dipole_e_Å": 0.02}, {"state": "the path's end", "is": "a minimum", "energy_eV": -0.3, "lengths_Å": {"F66–C65": 3.02, "Ir49–F66": 1.94, "Ir50–C65": 2.07}, "bonded_neighbours_Å": {"Ir49": "F66 1.94, 9 Ir at 2.68 to 2.75", "Ir50": "C65 2.07, 9 Ir at 2.70 to 2.77", "C65": "F67 1.35, F68 1.35, F69 1.37, Ir50 2.07", "F66": "Ir49 1.94"}, "bader_charges_e": {"Ir49": 0.34, "Ir50": 0.1, "C65": 1.71, "F66": -0.58, "sum over the atoms from the gas": -0.88}, "work_function_eV": 6.26, "dipole_e_Å": -0.34}]}, "structures": {"about": "Positions in Å of the reacting groups and the atoms that hold them, with the vacuum along +z. The minima and saddles are r²SCAN+rVV10's. The slab is periodic in its plane, so two bonded atoms may be printed a cell apart.", "the path's start": "Ir49 0.00 6.26 12.57; Ir50 -1.35 8.61 12.57; C65 -1.36 7.05 16.31; F66 -0.28 6.43 15.86; F67 -2.45 6.44 15.85; F68 -1.37 7.02 17.63; F69 -1.35 8.31 15.90", "the saddle": "Ir49 0.00 6.26 12.63; Ir50 -1.36 8.63 12.56; C65 -1.43 7.24 16.03; F66 0.04 6.24 14.61; F67 -2.61 6.67 15.88; F68 -0.88 6.92 17.17; F69 -1.49 8.54 15.85", "the path's end": "Ir49 0.01 6.25 12.62; Ir50 -1.37 8.63 12.70; C65 -1.43 8.74 14.76; F66 0.07 6.12 14.55; F67 -2.07 7.70 15.34; F68 -0.20 8.80 15.33; F69 -2.08 9.86 15.21"}, "run_times": ["search for the step's paths with the learned potential PET-MAD and D3(BJ) (69 atoms): 1,325 s on 16 vCPUs (AMD EPYC).", "starts for a second search with the learned potential PET-MAD and D3(BJ) (69 atoms): 264 s on 8 vCPUs (AMD EPYC).", "searches for saddles and their ends with a learned potential, and not DFT (69 atoms): 64 s on one shared H100.", "single points on a second search's paths with the learned potential PET-MAD and D3(BJ) (69 atoms): 42 s on 4 vCPUs (AMD EPYC).", "r²SCAN+rVV10 relaxation, with the learned potential PET-MAD choosing the steps, 8 runs (64 to 69 atoms): 187 to 576 s each on 16 vCPUs (AMD EPYC, AMD EPYC 9755, Intel Xeon 6975P-C, Intel Xeon Platinum 8259CL).", "r²SCAN+rVV10 single point, with a search for lower electronic states, 14 runs (64 to 69 atoms): 579 to 1,498 s each on 16 vCPUs (AMD EPYC, AMD EPYC 9755, Intel Xeon, Intel Xeon 6975P-C).", "r²SCAN+rVV10 relaxation of a molecule in the DFT code, with the learned potential PET-MAD choosing the steps (5 atoms): 15 s on 8 vCPUs (AMD EPYC).", "r²SCAN+rVV10 single point of a molecule in the DFT code, with a search for lower electronic states (5 atoms): 16 s on 8 vCPUs (AMD EPYC).", "r²SCAN+rVV10 search for saddles and their ends in the DFT code, with the learned potential PET-MAD choosing the steps, 2 runs (69 atoms): 4,000 to 6,376 s each on 16 vCPUs (AMD EPYC).", "rev-vdW-DF2 single point of a molecule in the DFT code, with a search for lower electronic states (5 atoms): 10 s on 8 vCPUs (AMD EPYC).", "RPBE single point of a molecule in the DFT code, with a search for lower electronic states (5 atoms): 5 s on 8 vCPUs (AMD EPYC).", "rev-vdW-DF2 single point, with a search for lower electronic states (64 atoms): 479 s on 16 vCPUs (Intel Xeon).", "RPBE single point, with a search for lower electronic states (64 atoms): 476 s on 16 vCPUs (AMD EPYC).", "rev-vdW-DF2 single points on 3 structures in the DFT code, with a search for lower electronic states (69 atoms): 1,304 s on 16 vCPUs (Intel Xeon).", "RPBE single points on 3 structures in the DFT code, with a search for lower electronic states (69 atoms): 1,355 s on 16 vCPUs (Intel Xeon).", "r²SCAN+rVV10 force constants by finite differences in the DFT code, 4 runs (64 to 69 atoms): 355 to 3,373 s each on 16 vCPUs (AMD EPYC, Intel Xeon).", "r²SCAN+rVV10 force constants by finite differences in the DFT code (5 atoms): 65 s on 8 vCPUs (AMD EPYC)."]}